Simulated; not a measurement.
{"formula": "CsCdBr3", "space_group": "P6_3/mmc", "property": "Pockels effect", "method": {"name": "the symmetry of the structure as r²SCAN+rVV10 relaxed it, within 0.03 Å", "program": "dft", "known_error": "It is exact for that structure, but the relaxation can lose a weak distortion, and can't find one that the starting structure's symmetry forbids."}, "notes": ["The remaining notes are on the crystal's structure and ground state.", "The gap of a halide in r²SCAN+rVV10 is typically 25 to 35% too narrow, by our tests."], "values": {"largest_r_pm_per_V": 0.0, "largest_n3r_pm_per_V": 0.0, "largest_n3r_over_the_permittivity_along_the_field_pm_per_V": 0.0}, "structure": {"cell": {"a": 7.637, "c": 6.656}, "sites": [["Cs", "2c", "1/3", "2/3", 0.25], ["Cd", "2a", 0, 0, 0], ["Br", "6h", 0.8321, 0.6642, 0.25]], "relaxed_in": "r²SCAN+rVV10", "starting_structure": "a measured one from the Crystallography Open Database"}, "ground_state": {"method": "r²SCAN+rVV10", "program": "dft", "energy_above_hull_meV_per_atom": 0, "magnetic_order": "none"}, "notes_on_the_results": {"notes": ["It is zero, since the crystal has an inversion centre.", "The remaining notes are on the crystal's structure and ground state.", "The crystal's relaxation began in space group P6_3mc with 10 atoms in the primitive cell, and ended within 0.03 Å of the higher symmetry of space group P6_3/mmc."]}}